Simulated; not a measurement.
{"formula": "Ho2ReB6", "space_group": "Pbam", "property": "surface energy and work function", "of": {"face": "(0 1 0)", "terminations": ["B, with HoB at 0.19 Å beneath it as cut", "B, with B at 0.64 Å beneath it as cut"]}, "method": {"name": "r²SCAN on a slab", "program": "our DFT code", "known_error": "In our r²SCAN tests, work functions were 0.2 eV too low on average and up to 0.7 (37 faces of 16 crystals), and five elements' mean surface energies within 21% of measurement; compounds' are untested."}, "notes": ["The surface stress is rough: in our test on one face of a metal, it went from 0.8 to 1.9 N/m with the mesh and the thickness.", "The cut breaks 41.9 Ho–B (2.61 to 2.82 Å), 9.0 B–B (1.82 to 1.87 Å), 9.0 Ho–Ho (3.18 to 3.48 Å) and 6.0 Ho–Re (3.07 Å) bonds per nm², for the two new faces together.", "The slab's two sides differ, so its energy and stress are their means, and any pair of numbers is in the order of the terminations.", "The slab is bare and stoichiometric. A learned potential (PET-OMat) chose its cut and starting positions, from which r²SCAN relaxed it, with its middle held. A reconstruction may have been missed, and no other thickness was tried.", "The values leave out spin–orbit coupling.", "The remaining notes are on the crystal's structure and ground state.", "Ho is calculated as trivalent, with its 4f electrons held in the core, so their moment and levels are left out. Its PAW file is pslibrary's, regenerated with an added f projector that was set by agreement with VASP.", "The ground state's values with spin–orbit coupling are our DFT code's without it, plus the changes that VASP finds in r²SCAN, since our DFT code can't add it with our PAW files that hold 4f electrons in the core."], "structure": {"cell": {"a": 9.133, "b": 11.5, "c": 3.661}, "sites": [["Ho", "4g", 0.0574, 0.1303, 0], ["Ho", "4g", 0.1765, 0.414, 0], ["Re", "4g", 0.1383, 0.6792, 0], ["B", "4h", 0.0179, 0.2882, 0.5], ["B", "4h", 0.0531, 0.5671, 0.5], ["B", "4h", 0.1, 0.972, 0.5], ["B", "4h", 0.1306, 0.8144, 0.5], ["B", "4h", 0.2084, 0.2349, 0.5], ["B", "4h", 0.2489, 0.5815, 0.5]], "relaxed_in": "r²SCAN", "starting_structure": "a calculated one from the Materials Project", "slab": {"atoms": 36, "thickness_A": 11.5, "surface_cell": {"a": 3.66, "b": 9.13, "gamma": 90.0}}}, "values": {"mean_surface_energy_J_per_m2": 2.66, "work_function_eV": [3.46, 4.71], "mean_tensile_surface_stress_averaged_over_directions_N_per_m": 0.9, "outer_atoms_move_out_from_slab_middle_A": [{"B": -0.14}, {"B": -0.31}]}, "ground_state": {"method": "r²SCAN", "program": "our DFT code", "energy_above_hull_meV_per_atom": 0, "magnetic_order_without_4f_moments": "none"}, "run_times": {"this_property": ["The learned potential PET-OMat, first guess at the structure, which DFT may not use (36 atoms): 11 s on 4 vCPUs (AMD EPYC).", "The learned potential PET-OMat, screening and relaxations of candidate slabs, 4 runs: from 46 s (at most 112 atoms, 1 face) to 5.3 min (at most 200 atoms, 7 faces) on 16 vCPUs, summing to 10 min.", "Our DFT code, r²SCAN relaxation in a fixed cell, 3 runs (cell with vacuum): from 35 s (36 atoms, 40 k-points, 7 steps) to 11 min (180 atoms, 8 k-points, 8 steps) on 16 vCPUs, summing to 13 min.", "Our DFT code, r²SCAN single point, 6 runs: from 34 s (36 atoms, 90 k-points, cell with vacuum) to 6.8 min (36 atoms, 522 k-points) on 16 vCPUs, summing to 15 min.", "Together these used 10 vCPU-hours.", "These runs were for 3 cuts of its faces together."]}}